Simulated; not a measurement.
{"formula": "La3NiPd3", "space_group": "Imm2", "property": "electric field gradients and quadrupole couplings", "method": {"name": "r²SCAN", "program": "our DFT code", "known_error": "In our tests on 74 crystals, 83 quadrupole couplings of various elements lay typically 10% from the measured ones, and within 25% four times in five, though small ones can be far off."}, "notes": ["The gradients are for atoms at rest. Vzz is the tensor's principal value of largest size. A coupling is the size of eQVzz/h, for the isotope's tabulated quadrupole moment Q (Stone, IAEA, INDC(NDS)-0833, 2021). A site's number counts its element's sites in the structure's order.", "The gradient at Ni is less sure than the known error says. In our repeats of gradients over 0.3 × 10²¹ V/m² that passed our other checks, our DFT code's and VASP's sizes differed by over a quarter at 17 of 48 sites of Ni and 12 of 44 of Ir, against 4% of all others."], "caution": "Some of these results are doubtful; see the notes after them.", "values": {"sites": {"La1": {"Vzz_1e21_V_per_m2": 4.97, "asymmetry": 0.15, "Vzz_axis": "along c (towards a neighbouring Pd)", "isotope": "139La", "quadrupole_coupling_size_MHz": 24.8, "highest_NQR_line_MHz": 5.29}, "La2": {"Vzz_1e21_V_per_m2": 3.15, "asymmetry": 0.34, "Vzz_axis": "along c (towards a neighbouring Pd)", "isotope": "139La", "quadrupole_coupling_size_MHz": 15.7, "highest_NQR_line_MHz": 3.32}, "La3": {"Vzz_1e21_V_per_m2": 5.2, "asymmetry": 0.89, "Vzz_axis": "along c", "isotope": "139La", "quadrupole_coupling_size_MHz": 25.9, "highest_NQR_line_MHz": 5.07}, "Ni": {"Vzz_1e21_V_per_m2": 5.61, "asymmetry": 0.66, "isotope": "61Ni", "quadrupole_coupling_size_MHz": 22.0, "highest_NQR_line_MHz": 11.7}, "Pd1": {"Vzz_1e21_V_per_m2": 7.95, "asymmetry": 0.1, "isotope": "105Pd", "quadrupole_coupling_size_MHz": 127, "highest_NQR_line_MHz": 38.0}, "Pd2": {"Vzz_1e21_V_per_m2": 7.91, "asymmetry": 0.73, "isotope": "105Pd", "quadrupole_coupling_size_MHz": 126, "highest_NQR_line_MHz": 34.9}, "Pd3": {"Vzz_1e21_V_per_m2": 10.3, "asymmetry": 0.08, "isotope": "105Pd", "quadrupole_coupling_size_MHz": 165, "highest_NQR_line_MHz": 49.5}}}, "structure": {"cell": {"a": 4.014, "b": 4.406, "c": 18.683}, "sites": [["La", "2a", 0, 0, 0], ["La", "2a", 0, 0, 0.3592], ["La", "2b", 0, 0.5, 0.1756], ["Ni", "2b", 0, 0.5, 0.6061], ["Pd", "2a", 0, 0, 0.5317], ["Pd", "2a", 0, 0, 0.8323], ["Pd", "2b", 0, 0.5, 0.7385]], "relaxed_in": "r²SCAN", "starting_structure": "a calculated one from the Alexandria database"}, "ground_state": {"method": "r²SCAN", "program": "our DFT code", "energy_above_hull_meV_per_atom": 47, "magnetic_order": "none"}, "notes_on_the_results": {"notes": ["The gradient at Pd1, Pd2 and Pd3 is what is left of large parts that cancel. In our repeats of gradients over 0.3 × 10²¹ V/m² that passed our other checks, our DFT code's and VASP's sizes differed by over a quarter at 3 of 36 sites of Pd and 12 of 55 of Pt.", "At Ni, Pd1, Pd2 and Pd3, a coarser mesh of k-points may change the gradient by up to a quarter, or by 0.04 × 10²¹ V/m² where it is small.", "Where the asymmetry is near 1, Vzz's sign and axis say little."]}, "run_times": {"this_property": ["Our DFT code, r²SCAN single point with electric field gradients, 2 runs (7 atoms): 26 s (1,296 k-points) and 53 s (2,560 k-points) on 16 vCPUs (AMD EPYC)."]}}